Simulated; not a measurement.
{"formula": "(NH4)2VF5", "space_group": "Pnma", "property": "electric field gradients and quadrupole couplings", "method": {"name": "r²SCAN+U+rVV10 (U = 1 eV on V)", "program": "dft", "known_error": "In our tests on 74 crystals, none a known magnet or with a U, 83 quadrupole couplings lay typically 10% from the measured ones, but small ones can be far off, and in four salts with nearly degenerate d orbitals Fe's Mössbauer splittings were mostly 1.6 to 3 times too large."}, "notes": ["The gradients are for atoms at rest. Vzz is the tensor's principal value of largest size. A coupling is the size of eQVzz/h, for the isotope's tabulated quadrupole moment Q (Stone, IAEA, INDC(NDS)-0833, 2021). A site's number counts its element's sites in the structure's order.", "The gradients are those of the magnetic state, whose order, uneven filling of the orbitals or slight distortion can give a site a gradient or an asymmetry that the structure's symmetry forbids. Where it makes a site's atoms differ, the largest is given. An NQR line leaves out the hyperfine field of that order, which would split it.", "Our tests had no ²H, and no ¹⁴N in a molecule. Where water or a CH₃, NH₃ or NH₄ group turns, a measured coupling is an average, and can be far smaller.", "The remaining notes are on the crystal's structure and ground state.", "In our tests on oxides, the gap in r²SCAN with a U missed measured ones by 0.5 eV on average, and was about as often too wide as too narrow.", "r²SCAN+U+rVV10 can choose the wrong magnetic order, or give one to a crystal that really has none."], "caution": "The crystal's structure or ground state is in some doubt; see the notes after the results.", "values": {"sites": {"N1": {"Vzz_1e21_V_per_m2": 0.47, "asymmetry": 0.52, "isotope": "14N", "quadrupole_coupling_size_MHz": 0.231, "highest_NQR_line_MHz": 0.203}, "N2": {"Vzz_1e21_V_per_m2": -0.49, "asymmetry": 0.04, "isotope": "14N", "quadrupole_coupling_size_MHz": 0.24, "highest_NQR_line_MHz": 0.182}, "H1": {"Vzz_1e21_V_per_m2": 2.86, "asymmetry": 0.07, "isotope": "2H", "quadrupole_coupling_size_MHz": 0.198, "highest_NQR_line_MHz": 0.152}, "H2": {"Vzz_1e21_V_per_m2": 3.29, "asymmetry": 0.02, "isotope": "2H", "quadrupole_coupling_size_MHz": 0.227, "highest_NQR_line_MHz": 0.171}, "H3": {"Vzz_1e21_V_per_m2": 2.89, "asymmetry": 0.02, "isotope": "2H", "quadrupole_coupling_size_MHz": 0.2, "highest_NQR_line_MHz": 0.151}, "H4": {"Vzz_1e21_V_per_m2": 3.06, "asymmetry": 0.06, "isotope": "2H", "quadrupole_coupling_size_MHz": 0.211, "highest_NQR_line_MHz": 0.162}, "H5": {"Vzz_1e21_V_per_m2": 2.73, "asymmetry": 0.02, "isotope": "2H", "quadrupole_coupling_size_MHz": 0.189, "highest_NQR_line_MHz": 0.142}, "H6": {"Vzz_1e21_V_per_m2": 2.9, "asymmetry": 0.03, "isotope": "2H", "quadrupole_coupling_size_MHz": 0.2, "highest_NQR_line_MHz": 0.151}, "V": {"Vzz_1e21_V_per_m2": -6.84, "asymmetry": 0.09, "Vzz_axis": "towards a neighbouring F", "isotope": "51V", "quadrupole_coupling_size_MHz": 8.6, "highest_NQR_line_MHz": 1.84}, "F1": {"Vzz_1e21_V_per_m2": 7.21, "asymmetry": 0.6}, "F2": {"Vzz_1e21_V_per_m2": 4.7, "asymmetry": 0.73}, "F3": {"Vzz_1e21_V_per_m2": 5.27, "asymmetry": 0.18}}}, "structure": {"cell": {"a": 6.166, "b": 7.502, "c": 11.095}, "sites": [["N", "4c", -0.0037, 0.25, 0.3654], ["N", "4c", 0.438, 0.25, 0.7984], ["H", "4c", 0.0661, 0.25, 0.642], ["H", "4c", 0.1594, 0.25, 0.3805], ["H", "4c", 0.2984, 0.25, 0.8491], ["H", "4c", 0.4686, 0.25, 0.2257], ["H", "8d", 0.0721, 0.6369, 0.5979], ["H", "8d", 0.0517, 0.637, 0.2461], ["V", "4a", 0, 0, 0], ["F", "4c", 0.1045, 0.25, 0.9723], ["F", "8d", 0.0936, 0.5467, 0.8388], ["F", "8d", 0.2184, 0.0567, 0.5599]], "relaxed_in": "r²SCAN+U+rVV10 (U = 1 eV on V)", "starting_structure": "a measured one from the Crystallography Open Database"}, "ground_state": {"method": "r²SCAN+U+rVV10", "program": "dft", "energy_above_hull_meV_per_atom": 0, "magnetic_order": "antiferromagnetic", "kind_of_order_is_decided_in_this_method": false}, "notes_on_the_results": {"notes": ["Among the atoms of V, Vzz lies along 4 different directions.", "By Löwdin's projections, V's d orbitals hold 3.11 electrons, and dxy + dx²−y² − (dxz + dyz)/2 − dz² is −0.71, with z along the axis of Vzz. These counts move charge from anions to cations, so they compare only between sites with like neighbours, and to about 0.03 electron. A positive imbalance makes Vzz more positive, but uneven p orbitals, which aren't counted, often outweigh it.", "The remaining notes are on the crystal's structure and ground state.", "The magnetic order is undecided, since the lowest states are too close to rank with confidence.", "The gap depends on the order: in r²SCAN+U+rVV10 and on the same k-points, another state, with a net moment of 1.0 μB per formula unit, has a gap that is 0.22 eV narrower.", "The electrons with a U may settle in several states, and this is the lowest that a search found in this cell."]}, "run_times": {"this_property": ["r²SCAN+U+rVV10 single point with electric field gradients (64 atoms, 90 k-points, spin-polarised): 99 s on 16 vCPUs (AMD EPYC).", "r²SCAN+U+rVV10 single point (64 atoms, 90 k-points, spin-polarised): 1.8 min on 16 vCPUs (AMD EPYC).", "Together these used 56 vCPU-minutes."]}}